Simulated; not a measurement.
{"formula": "K3Ag3As2", "space_group": "R-3m", "property": "orbital make-up of the electronic states", "method": {"name": "r²SCAN+rVV10, with Löwdin's projections of the states", "program": "our DFT code", "known_error": "In our tests on 61 crystals, our DFT code and VASP agreed within 0.05 eV on a centre and 1 point on a share nine times in ten, but another choice of orbitals often changes a share by 10 to 60% of itself, and typically moves a centre by 0.1 eV, or by 0.3 for an early metal's d and 0.7 for a metal's p."}, "notes": ["Our DFT code projects the states on free atoms' orbitals, made orthogonal by Löwdin's method, and our own script averages over energy, so counts and shares are approximate.", "A shell's centre is the mean energy of the middle 80% of its filled states, over all its element's atoms, and its marks are the means around their 10% and 90% points. Its count includes its share of the bonds, so a formally empty shell has one too.", "Energies are from the valence-band top, and states are counted down to −12 eV, or −17 for K 3p, As 4s and As 4p. A shell may have gaps between its marks, so its centre is a mean and needn't be a level. Weight in a distant band can pull a mark far out, and the centre too.", "The shares of the highest filled and the lowest empty state are means over any states that are degenerate with them. Those within 0.3 eV can differ, since a flatter band nearby can outweigh that state.", "The remaining notes are on the crystal's structure and ground state.", "The gap in r²SCAN+rVV10 is typically 20 to 30% too narrow, by our tests."], "caution": "Some of these results are doubtful; see the notes after them.", "values": {"filled_shells": {"K 3p": {"electrons_per_atom": 6.0, "centre_eV": -14.41, "lower_mark_eV": -14.9, "upper_mark_eV": -14.2}, "Ag 4d": {"electrons_per_atom": 9.8, "centre_eV": -4.14, "lower_mark_eV": -5.0, "upper_mark_eV": -3.2}, "As 4s": {"electrons_per_atom": 1.8, "centre_eV": -9.89, "lower_mark_eV": -10.5, "upper_mark_eV": -5.8}, "As 4p": {"electrons_per_atom": 4.4, "centre_eV": -1.43, "lower_mark_eV": -4.4, "upper_mark_eV": -0.4}}, "shares_within_0.3_eV_of_the_valence_band_top_percent": {"As 4p": 67, "Ag 4d": 18, "the rest": 15}, "shares_within_0.3_eV_of_the_conduction_band_bottom_percent": {"As 4p": 11, "As 4s": 3, "Ag 4d": 1, "the rest": 85}, "shares_of_the_highest_filled_state_percent": {"As 4p": 57, "Ag 4d": 24, "the rest": 19}, "shares_of_the_lowest_empty_state_percent": {"As 4p": 14, "As 4s": 6, "the rest": 80}}, "structure": {"cell": {"a": 5.909, "c": 21.313}, "sites": [["K", "3a", 0, 0, 0], ["K", "6c", 0, 0, 0.4089], ["Ag", "9d", 0.5, 0, 0.5], ["As", "6c", 0, 0, 0.2557]], "relaxed_in": "r²SCAN+rVV10", "starting_structure": "a measured one from the Crystallography Open Database"}, "ground_state": {"method": "r²SCAN+rVV10", "program": "our DFT code", "energy_above_hull_meV_per_atom": 0, "magnetic_order": "none"}, "notes_on_the_results": {"notes": ["The highest energy at which K 3p holds most of the states is −14.13 eV, and the next band begins 3.40 eV above that.", "The rest of the states lies in shells that aren't named, such as most elements' outer s, or in no orbital, as between the atoms. At the conduction-band bottom it is so large that the named shells are a poor description. Most metals' empty p shells aren't projected on, so their neighbours' counts and shares take in part of that weight."]}, "run_times": {"this_property": ["Our DFT code, r²SCAN+rVV10 single point with density of states (8 atoms, 5×5×5 k-mesh, 11×11×11 k-mesh for the density of states): 16 s on 16 vCPUs (AMD EPYC)."]}}